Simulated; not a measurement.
{"material": "amorphous Ge₃₃Te₃₅Se₃₂", "family": "infrared chalcogenide glasses", "design": {"base": "Se", "second": "Ge", "second_percent": 33, "third": "Te", "third_percent": 35, "fourth": null, "fourth_percent": 0}, "nominal_atomic_percent": {"Ge": 33.0, "Se": 32.0, "Te": 35.0}, "method": "One cell of this glass, which learned potentials quenched from the melt and DFT then relaxed. One cell's values scatter about the glass's. The melts were cooled under a load, which was chosen to bring six trial glasses near their measured densities. So fast a quench leaves more disorder than a real glass has, and the composition may really crystallise or unmix. VASP then calculated the cells in r²SCAN+rVV10 at one k-point, without spin. A cell counts as relaxed if no force is over 0.15 eV/Å. A learned potential proposes how the ions follow a strain or a field, and directions in which it slides are pinned. That can leave one cell's modulus a fifth too high. The moduli are Voigt's averages, an upper bound. Neighbours are counted within 0.4 Å of the sum of their covalent radii but not across four-membered rings, and their means are over the atoms. The mean bond length averages each kind of bond's median. The formation energy is from the elements' crystals and molecules, whose runs had their own cutoff and k-meshes, with no correction. The electrons' responses are plain r²SCAN's. The spectrum is of independent electrons on a finer mesh, with the empty bands raised by HSE06's shift. Tauc's line is fitted where α is 100,000 to 400,000 per cm. The index is at 1550 nm, from that spectrum alone. The index leaves out the defects' absorption, below the Tauc gap or under 0.25 eV in r²SCAN. A nearly gapless cell's index can be a fifth from the others'.", "check_against_measurements": {"summary": "Against measurements on chalcogenide films and glasses, this method's mean error, and its root-mean-square error in a change, were: density 3% low and 4% (32 cases, and 1 with no value); Young's modulus 14% low and 20% (32 cases); index 7% high and 11% (18 cases); dielectric constant κ 4% high and 24% (8 cases, and 2 with no value); Tauc gap 22% low and 29% (27 cases). Over amorphous materials of all sorts, they were 1% high and 2% for 50 bond lengths, and 1% high and 13% for 53 coordination numbers. Between like materials the Tauc gap did no better than predicting no change. There were too few cases to judge dielectric constant κ. No formation energy or thermal conductivity was compared.", "properties": {"density": {"bar": "met", "least_change_taken_as_resolved": "10%"}, "Young's modulus": {"bar": "missed, with an error in a change of 20%, against a bar of 13% and 44% for predicting no change", "least_change_taken_as_resolved": "22%"}, "refractive index": {"bar": "missed, with an error in a change of 11%, against a bar of 3.5% and 22% for predicting no change", "least_change_taken_as_resolved": "13%"}, "mean bond length": {"bar": "missed, with an error in a change of 2.7% among films, against a bar of 2% and 22% for predicting no change", "least_change_taken_as_resolved": "4%"}, "mean coordination number": {"bar": "missed, with an error in a change of 13% (15% among films), against a bar of 10% and 69% for predicting no change", "least_change_taken_as_resolved": "17%"}}, "failed": {"Tauc gap, between like materials": "an error in a change of 29%, against a bar of 9% and 24% for predicting no change"}}, "atoms_in_the_cell": {"Ge": 33, "Se": 32, "Te": 35}, "density_g_per_cm3": 4.915, "youngs_modulus_gpa": 19.845, "mean_coordination": 2.62, "mean_bond_length_angstrom": 2.52, "formation_energy_ev_per_atom": -0.065, "static_dielectric_constant": 15.379, "refractive_index": 3.321, "tauc_gap_ev": 0.86, "bulk_modulus_gpa": 15.627, "shear_modulus_gpa": 7.702, "electronic_dielectric_constant": 9.833, "hse06_gap_between_levels_at_gamma_ev": 1.094, "failures": [], "structure_from_the_learned_potential": {"cubic_cell_side_angstrom": 14.632, "positions_angstrom": {"Ge": [[2.875, 12.443, 0.757], [12.321, 5.203, 7.85], [5.42, 11.578, 5.881], [4.552, 2.825, 8.82], [12.768, 0.996, 9.15], [5.498, 0.85, 6.342], [11.964, 13.914, 10.686], [11.12, 7.347, 10.638], [6.036, 2.091, 12.031], [0.14, 5.495, 4.998], [13.628, 4.039, 1.907], [5.104, 5.485, 3.015], [3.256, 10.998, 2.758], [3.763, 7.833, 11.478], [13.904, 1.632, 12.986], [14.391, 10.77, 3.097], [8.73, 13.372, 1.768], [9.858, 3.638, 10.081], [4.297, 13.918, 13.133], [8.455, 3.431, 13.98], [0.138, 12.792, 8.646], [3.681, 7.997, 0.412], [11.388, 9.357, 13.245], [8.221, 6.71, 4.735], [8.839, 10.423, 9.478], [8.686, 9.893, 6.209], [4.715, 9.536, 9.127], [8.802, 6.187, 7.655], [11.249, 5.988, 14.298], [1.801, 0.066, 0.616], [9.331, 12.542, 13.001], [12.951, 11.299, 5.79], [3.58, 4.537, 5.57]], "Se": [[0.266, 5.915, 2.641], [6.661, 2.049, 8.188], [2.939, 1.215, 13.483], [11.24, 8.264, 0.671], [5.163, 13.405, 0.677], [12.749, 9.502, 4.218], [2.615, 9.561, 10.236], [5.145, 8.54, 13.236], [13.798, 14.54, 7.308], [14.593, 10.722, 7.459], [7.331, 6.266, 2.596], [8.117, 5.183, 9.655], [8.514, 2.287, 11.726], [8.467, 14.405, 14.248], [4.476, 3.583, 11.078], [1.447, 3.528, 5.463], [7.603, 10.949, 13.584], [9.182, 4.761, 5.792], [14.156, 12.82, 4.31], [5.157, 3.381, 4.196], [3.791, 6.697, 4.604], [7.136, 10.785, 4.473], [5.755, 14.466, 11.339], [14.287, 14.354, 14.341], [9.82, 8.435, 4.518], [4.105, 9.818, 6.858], [12.535, 4.992, 5.416], [12.979, 8.493, 11.659], [1.665, 9.488, 3.627], [4.04, 4.919, 7.859], [5.344, 7.31, 9.762], [13.739, 12.39, 10.808]], "Te": [[6.08, 2.529, 14.569], [6.343, 11.08, 10.442], [2.857, 11.784, 12.88], [13.92, 1.765, 3.115], [0.152, 2.036, 10.532], [11.04, 4.693, 2.166], [8.559, 5.939, 13.78], [10.889, 1.007, 4.353], [1.213, 8.272, 14.047], [2.812, 1.066, 7.759], [3.943, 5.405, 0.712], [10.564, 2.033, 8.136], [6.33, 13.266, 7.599], [9.178, 8.776, 11.803], [11.434, 0.915, 12.674], [9.428, 13.058, 10.374], [8.494, 10.804, 1.347], [0.038, 6.13, 8.729], [3.644, 12.864, 4.517], [2.729, 13.258, 9.071], [11.144, 13.428, 2.739], [2.045, 6.122, 12.307], [10.128, 2.315, 1.029], [10.989, 7.708, 7.996], [10.65, 11.971, 6.665], [14.426, 3.963, 14.055], [14.599, 11.012, 0.57], [11.82, 4.876, 11.219], [5.109, 9.281, 2.225], [0.918, 7.471, 6.515], [6.933, 0.047, 3.135], [6.729, 7.445, 6.74], [1.978, 1.634, 2.694], [8.437, 0.07, 5.434], [11.736, 11.872, 13.819]]}}, "structure_relaxed_by_dft": {"cubic_cell_side_angstrom": 14.694, "positions_angstrom": {"Ge": [[2.937, 12.516, 0.775], [12.32, 5.201, 7.82], [5.402, 11.677, 5.995], [4.517, 2.836, 8.834], [12.738, 0.958, 9.203], [5.452, 0.94, 6.292], [11.949, 13.962, 10.768], [11.208, 7.337, 10.631], [6.058, 2.093, 12.015], [0.172, 5.477, 4.985], [13.708, 4.024, 1.896], [5.13, 5.57, 3.023], [3.306, 11.088, 2.793], [3.853, 7.903, 11.549], [13.938, 1.621, 13.051], [14.456, 10.851, 3.138], [8.669, 13.428, 1.807], [9.825, 3.595, 10.095], [4.338, 13.951, 13.166], [8.452, 3.446, 14.027], [0.089, 12.864, 8.654], [3.766, 8.085, 0.442], [11.481, 9.309, 13.283], [8.228, 6.8, 4.759], [9.088, 10.484, 9.391], [8.684, 9.952, 6.346], [4.782, 9.593, 9.155], [8.79, 6.23, 7.681], [11.321, 5.971, 14.348], [1.847, 0.065, 0.623], [9.432, 12.503, 13.12], [13.005, 11.353, 5.85], [3.599, 4.588, 5.588]], "Se": [[0.306, 5.903, 2.619], [6.636, 2.094, 8.193], [2.989, 1.212, 13.542], [11.38, 8.247, 0.674], [5.259, 13.412, 0.608], [12.806, 9.576, 4.254], [2.709, 9.648, 10.313], [5.226, 8.647, 13.309], [13.776, 14.606, 7.333], [14.67, 10.775, 7.487], [7.365, 6.376, 2.61], [8.111, 5.178, 9.68], [8.559, 2.206, 11.779], [8.473, 14.388, 14.294], [4.491, 3.601, 11.097], [1.485, 3.517, 5.473], [7.754, 10.887, 13.73], [9.173, 4.824, 5.803], [14.184, 12.891, 4.374], [5.211, 3.471, 4.21], [3.788, 6.765, 4.624], [7.114, 10.852, 4.61], [5.743, 14.523, 11.329], [14.394, 14.395, 14.356], [9.836, 8.528, 4.624], [4.044, 9.945, 6.948], [12.618, 4.978, 5.414], [13.078, 8.395, 11.71], [1.696, 9.593, 3.662], [4.02, 4.942, 7.892], [5.396, 7.362, 9.8], [13.688, 12.382, 10.769]], "Te": [[6.095, 2.472, 14.558], [6.52, 11.113, 10.321], [2.87, 11.83, 12.943], [13.974, 1.751, 3.126], [0.047, 2.039, 10.582], [11.089, 4.68, 2.134], [8.602, 5.947, 13.789], [10.93, 1.044, 4.412], [1.298, 8.355, 14.122], [2.719, 1.135, 7.782], [4.048, 5.481, 0.671], [10.557, 2.009, 8.121], [6.25, 13.462, 7.663], [9.293, 8.757, 11.822], [11.469, 0.86, 12.818], [9.407, 13.12, 10.487], [8.669, 10.829, 1.422], [0.019, 6.008, 8.706], [3.655, 12.944, 4.571], [2.673, 13.37, 9.068], [11.07, 13.48, 2.811], [2.142, 6.198, 12.415], [10.104, 2.323, 1.016], [11.01, 7.747, 7.995], [10.697, 11.969, 6.784], [14.423, 3.97, 14.066], [0.023, 11.064, 0.6], [11.787, 4.833, 11.251], [5.156, 9.331, 2.341], [0.954, 7.412, 6.541], [6.942, 0.184, 3.147], [6.696, 7.473, 6.764], [1.975, 1.68, 2.667], [8.435, 0.131, 5.45], [11.876, 11.815, 13.884]]}}, "run_times": ["melt and quench on a learned NEP in LAMMPS, and an anneal on PET-MAD-S 1.6, 6 runs (100 atoms): 703 to 890 s each on 4 vCPUs (AMD EPYC, Intel Xeon).", "r²SCAN+rVV10 relaxation in VASP, 6 runs (100 atoms): 306 to 1,236 s each on 16 vCPUs (AMD EPYC, Intel Xeon).", "r²SCAN response to a field in VASP, 4 runs (100 atoms): 1,524 to 3,375 s each on 16 vCPUs (AMD EPYC, Intel Xeon).", "r²SCAN+rVV10 force constants in VASP, 4 runs (100 atoms): 516 to 772 s each on 16 vCPUs (AMD EPYC, Intel Xeon).", "r²SCAN+rVV10 elastic constants in VASP, 6 runs (100 atoms): 632 to 1,698 s each on 16 vCPUs (AMD EPYC, Intel Xeon).", "HSE06 levels in VASP, 4 runs (100 atoms): 175 to 219 s each on 16 vCPUs (AMD EPYC, Intel Xeon).", "r²SCAN optical spectrum in VASP, 4 runs (100 atoms): 480 to 839 s each on 16 vCPUs (AMD EPYC, Intel Xeon)."]}